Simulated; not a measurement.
{"formula": "PrGa2Al2", "space_group": "I4/mmm", "property": "Bader charges", "method": {"name": "r²SCAN, with Bader's analysis of the density", "program": "our DFT code", "known_error": "In our tests on ten compounds of lanthanides with 4f in the core, our DFT code's charge on the lanthanide was 0.03 to 0.08 e higher than VASP's, and no other element's differed by more."}, "notes": ["A Bader charge is not an oxidation state: in a salt it's usually smaller, and in an alloy it also counts how the atoms share the space.", "Our own script averages the atoms' charges, and gives any maximum of the density on a bond between two like atoms of a non-metal or metalloid to those atoms.", "Electrons between the atoms, as in an electride, count as an atom's unless the density has a maximum there.", "The remaining notes are on the crystal's structure and ground state.", "Pr is calculated as trivalent, with its 4f electrons held in the core, so their moment and levels are left out. Its PAW file is pslibrary's, regenerated with an added f projector that was set by agreement with VASP."], "values": {"mean_charges_e": {"Pr": 1.38, "Ga": -1.78, "Al": 1.09}, "mean_basin_volumes_Å3": {"Pr": 22.0, "Ga": 26.3, "Al": 12.3}}, "structure": {"cell": {"a": 4.216, "c": 11.159}, "sites": [["Pr", "2a", 0, 0, 0], ["Ga", "4e", 0, 0, 0.3878], ["Al", "4d", 0, 0.5, 0.25]], "relaxed_in": "r²SCAN", "starting_structure": "a calculated one from the Materials Project"}, "ground_state": {"method": "r²SCAN", "program": "our DFT code", "energy_above_hull_meV_per_atom": 1, "magnetic_order_without_4f_moments": "none"}, "run_times": {"this_property": ["Our DFT code, r²SCAN single point with Bader charges (5 atoms, 864 k-points): 12 s on 4 vCPUs (AMD EPYC)."]}}